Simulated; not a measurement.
{"formula": "ZrO2", "space_group": "P4_2/nmc", "property": "the electronic permittivity and Born charges in a chosen functional, on the same structure", "method": {"name": "the electrons' response, starting from the crystal as relaxed in r²SCAN", "program": "our DFT code", "settings": {"functional": "hse06"}, "run_in": "HSE06", "as_run": ["Our DFT code calculated the response to a field by perturbation theory in HSE06, on the structure from r²SCAN."], "by_quantity": ["birefringence: HSE06, on the structure from r²SCAN, of the electrons alone, at long wavelengths; in size", "electronic permittivity: HSE06, on the structure from r²SCAN", "refractive index: HSE06, on the structure from r²SCAN, of the electrons alone, at long wavelengths"], "in_general": "Perturbation theory in the chosen functional, with no U, gives the electrons' response to a uniform field, with local fields and exchange and correlation. The structure and magnetic order stay the ground state's, so a difference between functionals is the electrons' alone. Against about 20 crystals' measurements, the mean permittivity in PBEsol was typically 10% high, in r²SCAN 4% high and in HSE06 2% off, more at narrow gaps. Our DFT code, or in a repeat VASP, gives the permittivity and the Born charges, and our own scripts impose the crystal's symmetry and the charges' sum rule, and take square roots for the indices."}, "notes": ["Our DFT code calculated the response to a field by perturbation theory in HSE06, on the structure from r²SCAN."], "structure": {"origin_choice": 2, "cell": {"a": 3.601, "c": 5.228}, "sites": [["Zr", "2a", 0.75, 0.25, 0.75], ["O", "4d", 0.25, 0.25, 0.0532]], "relaxed_in": "r²SCAN", "starting_structure": "a calculated one from the Materials Project"}, "values": {"electronic_permittivity_in_HSE06": 4.74, "refractive_index_in_HSE06": 2.177, "birefringence_in_HSE06": 0.11}, "notes_on_the_results": {"notes": ["Electronic permittivity ε∞, with the ions held: 4.90 in the plane of a and b and 4.42 along c, with a mean of 4.74. Well below the gap and above the vibrations, the mean gives a refractive index of 2.177, and the birefringence is 0.110, with the lower index for a field along c.", "Born charges in e, as means over directions: Zr +5.38, O −2.69 (principal values −3.58, −2.44 and −2.05)."]}, "run_times": {"this_calculation": ["Our DFT code, HSE06 single point (6 atoms, 36 k-points): 6 s on 16 vCPUs (AMD EPYC).", "Our DFT code, HSE06 DFPT permittivity and Born charges with their ground state (6 atoms, 36 k-points, 144-point k-mesh for the field's response in a reduced basis, 48-point k-mesh for the exact exchange in that response): 4.5 min on 16 vCPUs (Intel Xeon).", "Together these used 74 vCPU-minutes."]}}